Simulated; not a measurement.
{"formula": "La3Sn2O", "space_group": "Pnma", "property": "electric field gradients and quadrupole couplings", "method": {"name": "r²SCAN", "program": "dft", "known_error": "In our tests on 74 crystals, 83 quadrupole couplings of various elements lay typically 10% from the measured ones, and within 25% four times in five, though small ones can be far off."}, "notes": ["The gradients are for atoms at rest. Vzz is the tensor's principal value of largest size. A coupling is the size of eQVzz/h, for the isotope's tabulated quadrupole moment Q (Stone, IAEA, INDC(NDS)-0833, 2021). A site's number counts its element's sites in the structure's order.", "Spin–orbit coupling is left out, which can move the gradients at and beside Sn. In our tests it moved some heavy elements' by next to nothing, and Bi's in Bi₂Se₃ by over half."], "caution": "Some of these results are doubtful; see the notes after them.", "values": {"sites": {"La1": {"Vzz_1e21_V_per_m2": -13.7, "asymmetry": 0.04, "Vzz_axis": "along b", "isotope": "139La", "quadrupole_coupling_size_MHz": 68.4, "highest_NQR_line_MHz": 14.6}, "La2": {"Vzz_1e21_V_per_m2": -7.05, "asymmetry": 0.05, "Vzz_axis": "towards a neighbouring O", "isotope": "139La", "quadrupole_coupling_size_MHz": 35.1, "highest_NQR_line_MHz": 7.52}, "La3": {"Vzz_1e21_V_per_m2": -2.44, "asymmetry": 0.13, "Vzz_axis": "towards a neighbouring O", "isotope": "139La", "quadrupole_coupling_size_MHz": 12.2, "highest_NQR_line_MHz": 2.6}, "Sn1": {"Vzz_1e21_V_per_m2": 26.8, "asymmetry": 0.14}, "Sn2": {"Vzz_1e21_V_per_m2": -2.47, "asymmetry": 0.03}, "O": {"Vzz_1e21_V_per_m2": -0.47, "asymmetry": 0.3, "isotope": "17O", "quadrupole_coupling_size_MHz": 0.291, "highest_NQR_line_MHz": 0.086}}}, "structure": {"cell": {"a": 9.415, "b": 4.304, "c": 18.276}, "sites": [["La", "4c", 0.0234, 0.25, 0.1083], ["La", "4c", 0.1385, 0.25, 0.5786], ["La", "4c", 0.3237, 0.25, 0.767], ["Sn", "4c", 0.2482, 0.25, 0.9546], ["Sn", "4c", 0.4172, 0.25, 0.2167], ["O", "4c", 0.3655, 0.25, 0.6351]], "relaxed_in": "r²SCAN", "starting_structure": "a calculated one from the Alexandria database"}, "ground_state": {"method": "r²SCAN", "program": "dft", "energy_above_hull_meV_per_atom": 74, "magnetic_order": "none"}, "notes_on_the_results": {"notes": ["At Sn1, Sn2 and O, a coarser mesh of k-points may change the gradient by up to a quarter, or by 0.04 × 10²¹ V/m² where it is small."]}, "run_times": {"this_property": ["r²SCAN single point with electric field gradients, 2 runs (24 atoms): 24 s (128 k-points) and 42 s (288 k-points) on 16 vCPUs (AMD EPYC)."]}}